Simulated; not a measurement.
{"formula": "NaBa3TaO6", "space_group": "R-3c", "property": "point defect", "of": {"defect": "F on O's site"}, "method": {"name": "r²SCAN supercell at one k-point, searched from several starting structures in PBEsol, relaxed in VASP, given its energies by single points in our DFT code, corrected for its size, and set against HSE06's band edges", "program": "VASP 6.6.1 for the supercells' structures, with our DFT code for their energies, our DFT code for the band edges and the permittivity, and pydefect 0.10.1 for the correction", "known_error": "Twenty donors' levels were 0.15 eV from measured ones on average, but the seven deeper than 0.1 eV were 0.4 off and the worst 1.4; formation energies were 0.5 eV off for Schottky and Frenkel pairs, nearly all in halides, and a like calculation of neutral oxygen vacancies was 0.8 eV off. All those tests but the oxygen vacancies' had VASP's energies for the supercells, and not our DFT code's. The cells weren't relaxed again in our DFT code, which would usually change the energies only slightly."}, "notes": ["Charges from +1 to −1 were calculated, in a supercell of 66 atoms whose images lie 10.3 Å apart. There, at one mean-value k-point, away from Γ, VASP relaxed ten defect structures with PBEsol, and then, with r²SCAN, the best at each charge that the defect held. A relaxation stops, often at its first step in the second functional, once it is predicted to gain under 4 meV more in the first or 8 meV in the second, and that gain is counted. One that runs out of steps may have up to 50 meV left. The size correction (after Kumagai and Oba) uses a static permittivity of 15 to 22 by axis.", "Only the nearest neighbours are listed, so longer bonds may be left out. In such a compound of Ta, HSE06's gap may be too wide as well as too narrow, and the levels' depths err with it. The edges' error also passes into the formation energies of charged states, and of those with a shallow or localised carrier.", "The remaining notes are on the crystal's structure and ground state.", "In a wide-gap oxide of Ti, V, Nb, Ta, Mo or W, the gap in r²SCAN is typically 0 to 15% below the measured edge of absorption, by our tests."], "caution": "Some of these results are doubtful; see the notes after them.", "values": {"host_band_gap_eV": 4.92, "stable_charges": [1, 0], "further_charges_may_be_stable": true, "transition_levels": [{"charges": "+1/0", "above_valence_band_eV": 4.58, "below_conduction_band_eV": 0.34}], "formation_energy_with_fermi_level_at_valence_band_top_eV": {"+1": -3.3, "0": 1.28}, "formation_energy_with_fermi_level_in_mid_gap_eV": -0.84, "growth_for_these_energies": {"favours_the_defect": "most", "chemical_potentials_from_elements_at_0_K_eV": {"F": -5.9, "O": -5.1}, "in_equilibrium_with": ["elemental Na", "elemental Ta", "solid BaF₂ from the Materials Project"]}, "unpaired_electrons": {"+1": 0, "0": 1}}, "structure": {"cell": {"a": 10.296, "c": 11.936}, "sites": [["Na", "6a", 0, 0, 0.25], ["Ba", "18e", 0.3513, 0, 0.25], ["Ta", "6b", 0, 0, 0], ["O", "36f", 0.0202, 0.1683, 0.4021]], "relaxed_in": "r²SCAN", "starting_structure": "a calculated one from the Materials Project"}, "ground_state": {"method": "r²SCAN", "program": "our DFT code", "energy_above_hull_meV_per_atom": 0, "magnetic_order": "none"}, "notes_on_the_results": {"notes": ["Aligned by the mean electrostatic potential, HSE06's valence-band top lies 0.72 eV below r²SCAN's, and its conduction-band bottom 0.35 eV above r²SCAN's, whose gap is 3.85 eV with the supercell's settings. These values leave out spin–orbit coupling, which hardly changes the ground state's gap. Unless it is said below, a deep level stays put while those edges move, so its depth changes by that edge's shift.", "The formation energies and levels are from single points in our DFT code with r²SCAN, at the same k-point, on the structures that VASP relaxed: the perfect cell's and the defect's at a charge of +1, and also as the trapped electron distorts it. The elements' energies are our DFT code's too, as the chemical potentials are. The structures, the spins, the orbitals that decide which states count and the relaxation that follows a capture are VASP's. So are r²SCAN's own gap and band edges above.", "At the level (+1/0) the electron is localised on a single Ta (one with 1 F and 5 O neighbours), though it is at the point of spreading. Its energy is taken from the orbital that it fills, in the distorted cell with that orbital empty, since r²SCAN would spread it out, and moves with the conduction-band bottom from r²SCAN to HSE06. It isn't known whether the defect can turn negative, since no starting structure put a second electron into the first one's distortion.", "At a charge of +1, it has 1 Ta at 2.30 Å, 1 Na at 2.44 Å, 4 Ba at 2.68 to 3.04 Å and 1 O at 2.80 Å, where O had 1 Ta at 2.01 Å, 1 Na at 2.45 Å, 4 Ba at 2.70 to 3.00 Å and 1 O at 2.84 Å. At a charge of 0 the defect has the localised electron. 56% of its orbital is on one Ta. The Ta's 5 bonds to O, of 1.88 to 1.99 Å, lengthen by between 0.01 and 0.07 Å, and its bond to F, of 2.30 Å, hardly changes.", "At a charge of 0 the defect can capture a hole from the valence-band top, which frees 4.58 eV. Its luminescence isn't settled, since no structure was found in which the atoms are at rest and the carrier is still tightly trapped in the same way. The hole is taken from its band's edge, though by this method it first traps itself in this crystal, by 0.68 eV, which would lower the zero-phonon line by as much.", "At a charge of −1 the extra electrons spread widely from each of the search's usual starting structures that settled in PBEsol, whose conduction band lies too low. So four distorted starting structures were relaxed again at a k-point where that band lies 0.30 eV higher. None gave a settled structure with those electrons localised in the gap. A DX centre isn't ruled out.", "F₂ and O₂ are taken as no richer than at 1000 K and 1 bar, and all else is at 0 K. With the Fermi level less than 3.30 eV above the valence-band top its energy is below zero, so it would form until it had pushed the Fermi level back. The supercell's shape and volume were held, and the strain around this F reaches its images, so the formation energies may be too high or too low."]}, "run_times": {"this_property": ["Our DFT code, r²SCAN single point (22 atoms, 32 k-points): 14 s on 4 vCPUs (Intel Xeon).", "Our DFT code, HSE06 single point with band energies (22 atoms, 3×3×3 k-mesh, bands at 1 k-point): 92 s on 16 vCPUs (Intel Xeon).", "Our DFT code, r²SCAN single point with band energies (22 atoms, 54 k-points, bands at 4 k-points): 16 s on 4 vCPUs (Intel Xeon).", "Our DFT code, r²SCAN DFPT Γ-point phonons, permittivity and Born charges with their ground state (22 atoms, 32 k-points, further k-points of its own for the field's response): 48 s on 16 vCPUs (AMD EPYC).", "pydefect, finite-size charge corrections, 13 runs: 2 to 4 s each on 4 vCPUs, summing to 35 s.", "Our DFT code, r²SCAN single point, 3 runs (66 atoms, 1 k-point): from 11 s to 25 s (charged cell) on 4 vCPUs, summing to 60 s.", "Our DFT code, r²SCAN single point with band energies (22 atoms, 54 k-points, bands at 13 k-points): 40 s on 4 vCPUs (Intel Xeon).", "Its runs, timed or not, include those on the perfect crystal, and any on an element, but not those behind its hull of competing phases."]}}